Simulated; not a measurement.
{"formula": "Bi7Nb3O18", "space_group": "P1", "property": "point defect", "of": {"defect": "interstitial H"}, "method": {"name": "DD-RSH-CAM supercell at one k-point, with the atoms held where r²SCAN left them after a search in PBEsol, and corrected for its size", "program": "VASP 6.6.1, with our DFT code for the band gap and the permittivities, and pydefect 0.10.1 for the correction", "known_error": "Hydrogen's levels were 0.13 eV from measured ones on average in eight semiconductors, though in wide gaps it came out deep where a shallow state is also seen."}, "notes": ["Charges from +1 to −1 were calculated, in a supercell of 112 atoms whose images lie 10.1 Å apart. There, at one mean-value k-point, away from Γ, VASP relaxed twelve defect structures with PBEsol, and then, with r²SCAN, the best at each charge that the defect held. A relaxation stops, often at its first step in the second functional, once it is predicted to gain under 4 meV more in the first or 8 meV in the second, and that gain is counted. One that runs out of steps may have up to 50 meV left. The size correction (after Kumagai and Oba) uses a static permittivity of 44 to 188 by axis.", "VASP then ran DD-RSH-CAM on three of the defect's structures and on the perfect cell, with the atoms held. Those are the states that were stable in r²SCAN or might become so, and the hybrid hasn't tested any other charge. The valence-band top is the perfect cell's highest level, moved by r²SCAN's step from its k-point to the true top, and the gap of 3.8 eV is DD-RSH-CAM's by our DFT code. These values leave out spin–orbit coupling, which hardly changes the ground state's gap. DD-RSH-CAM's share of exact exchange falls from 100% at short range to 17% at long range, which is the inverse of the crystal's electronic permittivity, and is half way between at 0.4 Å. Where a band edge is made of d levels whose shell isn't full, DD-RSH-CAM's gap can be far too wide: by 1 to 3 eV in the monoxides from MnO to NiO (Liu et al., 2020, J. Phys.: Condens. Matter 32, 015502). In our tests it is 0.7 eV too wide in TiO₂, whose shell is empty, and in LiCoO₂, whose cobalt has no moment, it is 6.5 eV where HSE06 gives 4.2.", "Only its likeliest places were calculated, so a lower one may have been missed. Only the nearest neighbours are listed, so longer bonds may be left out."], "caution": "Some of these results are doubtful; see the notes after them.", "structure": {"cell": {"a": 6.668, "b": 7.623, "c": 16.656, "alpha": 103.24, "beta": 94.14, "gamma": 89.88}, "sites": [["Bi", "1a", 0, 0, 0], ["Bi", "1a", 0.0015, 0.4763, 0.9748], ["Bi", "1a", 0.1232, 0.5371, 0.6171], ["Bi", "1a", 0.1406, 0.034, 0.585], ["Bi", "1a", 0.2925, 0.9032, 0.7952], ["Bi", "1a", 0.3558, 0.3866, 0.7932], ["Bi", "1a", 0.4653, 0.7543, 0.0148], ["Bi", "1a", 0.4717, 0.2506, 0.0156], ["Bi", "1a", 0.6207, 0.8027, 0.6151], ["Bi", "1a", 0.6341, 0.2884, 0.5858], ["Bi", "1a", 0.6558, 0.0942, 0.1995], ["Bi", "1a", 0.7116, 0.5876, 0.1878], ["Bi", "1a", 0.9094, 0.7052, 0.4107], ["Bi", "1a", 0.9807, 0.2176, 0.4032], ["Nb", "1a", 0.1827, 0.8373, 0.1869], ["Nb", "1a", 0.1871, 0.3336, 0.1899], ["Nb", "1a", 0.4289, 0.4612, 0.4153], ["Nb", "1a", 0.4283, 0.9552, 0.409], ["Nb", "1a", 0.828, 0.6408, 0.7931], ["Nb", "1a", 0.832, 0.1337, 0.7889], ["O", "1a", 0.1171, 0.5028, 0.4337], ["O", "1a", 0.1224, 0.9274, 0.4429], ["O", "1a", 0.1278, 0.5774, 0.7581], ["O", "1a", 0.1327, 0.1736, 0.7752], ["O", "1a", 0.1322, 0.5953, 0.1989], ["O", "1a", 0.1592, 0.312, 0.0578], ["O", "1a", 0.1628, 0.7367, 0.0595], ["O", "1a", 0.2405, 0.0745, 0.1568], ["O", "1a", 0.2865, 0.8257, 0.6622], ["O", "1a", 0.3016, 0.9282, 0.2965], ["O", "1a", 0.3054, 0.9779, 0.9635], ["O", "1a", 0.3088, 0.3613, 0.2959], ["O", "1a", 0.3125, 0.4678, 0.9316], ["O", "1a", 0.3326, 0.3179, 0.644], ["O", "1a", 0.3511, 0.217, 0.4355], ["O", "1a", 0.4593, 0.9723, 0.5348], ["O", "1a", 0.4656, 0.6941, 0.39], ["O", "1a", 0.4696, 0.562, 0.5333], ["O", "1a", 0.4891, 0.3628, 0.1545], ["O", "1a", 0.4911, 0.7858, 0.1557], ["O", "1a", 0.5519, 0.0939, 0.8005], ["O", "1a", 0.5569, 0.6995, 0.7945], ["O", "1a", 0.6403, 0.0342, 0.0708], ["O", "1a", 0.6926, 1.0045, 0.3986], ["O", "1a", 0.6964, 0.3936, 0.3994], ["O", "1a", 0.7347, 0.5231, 0.0625], ["O", "1a", 0.7759, 0.1363, 0.6702], ["O", "1a", 0.7879, 0.5348, 0.6638], ["O", "1a", 0.8018, 0.4079, 0.8187], ["O", "1a", 0.8816, 0.7772, 0.5374], ["O", "1a", 0.8963, 0.8797, 0.7609], ["O", "1a", 0.9068, 0.1592, 0.9102], ["O", "1a", 0.9094, 0.8968, 0.1963], ["O", "1a", 0.9101, 0.2941, 0.2004], ["O", "1a", 0.9254, 0.7499, 0.9043], ["O", "1a", 0.9693, 0.2602, 0.5312]], "relaxed_in": "r²SCAN", "starting_structure": "a guess, made by putting other elements into another crystal's structure, and relaxing or resizing it with learned potentials"}, "values": {"host_band_gap_eV": 3.84, "stable_charges": [1, 0, -1], "transition_levels": [{"charges": "+1/0", "above_valence_band_eV": 3.33, "below_conduction_band_eV": 0.5}, {"charges": "0/-1", "above_valence_band_eV": 3.49, "below_conduction_band_eV": 0.35}]}, "ground_state": {"method": "r²SCAN", "program": "our DFT code", "energy_above_hull_meV_per_atom": 1, "magnetic_order": "none"}, "notes_on_the_results": {"notes": ["As the Fermi level rises through the gap, the defect's charge goes from +1 to 0, then −1. (+1/0) lies 3.33 eV above the valence-band top and 0.50 eV below the conduction-band bottom. (0/−1) lies 3.49 eV above the valence-band top and 0.35 eV below the conduction-band bottom.", "Counting from the valence-band top, the study from r²SCAN's energies, in HSE06's gap of 3.3 eV, has (+1/−1) at 2.75 eV. That puts (+1/−1) 0.50 eV below HSE06's conduction-band bottom.", "At a charge of +1, it has 1 O at 0.98 Å. At a charge of 0, with one unpaired electron and 75% of the atoms' spin on four Nb, it has 1 O at 0.98 Å. At a charge of −1, it has 1 Bi at 1.92 Å and 1 O at 2.25 Å.", "At a charge of −1, DD-RSH-CAM leaves a force of 1.0 eV/Å, net of any in the perfect cell, on an atom, so that state might gain up to some tenths of an eV by relaxing.", "The charge 0 is stable by only 0.08 eV, which is within this method's error, so it may not be stable at all.", "The remaining notes are on the crystal's structure and ground state.", "Without spin–orbit coupling, a wide gap in r²SCAN of an oxide of Bi is typically within about 10% of the measured edge of absorption."]}, "run_times": {"this_property": ["Our DFT code, r²SCAN DFPT permittivity and Born charges with their ground state (56 atoms, 24 k-points, further k-points of its own for the field's response): 3.7 min on 16 vCPUs (AMD EPYC).", "Our DFT code, RPA@r²SCAN dielectric matrix at one q-point with its ground state (56 atoms, 2 k-points, 3,428 empty bands, 100 eV screening cutoff): 7.5 min on 16 vCPUs (AMD EPYC).", "Our DFT code, DD-RSH-CAM single point (56 atoms, 12 k-points): 19 min on 32 vCPUs (AMD EPYC).", "Our DFT code, DD-RSH-CAM's screened stand-in single point with band energies (56 atoms, 12 k-points, bands at 2 k-points): 13 min on 32 vCPUs (AMD EPYC).", "Our DFT code, r²SCAN single point (56 atoms, 12 k-points): 19 s on 16 vCPUs (AMD EPYC).", "Our DFT code, HSE06 single point with band energies (56 atoms, 12 k-points, bands at 2 k-points): 11 min on 32 vCPUs (AMD EPYC).", "Our DFT code, r²SCAN single point with band energies (56 atoms, 32 k-points, bands at 4 k-points): 67 s on 16 vCPUs (Intel Xeon).", "Our DFT code, r²SCAN DFPT Γ-point phonons, permittivity and Born charges with their ground state (56 atoms, 24 k-points, further k-points of its own for the field's response): 92 min on 16 vCPUs (AMD EPYC).", "pydefect, finite-size charge corrections, 18 runs: 2 to 4 s each on 4 vCPUs, summing to 52 s.", "Its runs, timed or not, include those on the perfect crystal, and the semilocal search for the defect's structures."]}}